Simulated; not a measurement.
{"formula": "NbCo2Pd", "space_group": "P4/mmm", "property": "Bader charges", "method": {"name": "r²SCAN, with Bader's analysis of the density", "program": "our DFT code", "known_error": "In our tests on over 100 crystals, our DFT code's and VASP's mean charges of an element differed by 0.01 e in the median, and by about 0.3 e at most, in perchlorates, where our DFT code's match a calculation with all the electrons."}, "notes": ["A Bader charge is not an oxidation state: in a salt it's usually smaller, and in an alloy it also counts how the atoms share the space.", "Our own script averages the atoms' charges, and gives any maximum of the density on a bond between two like atoms of a non-metal or metalloid to those atoms.", "Electrons between the atoms, as in an electride, count as an atom's unless the density has a maximum there.", "The remaining notes are on the crystal's structure and ground state.", "r²SCAN puts the magnetic metals Cr, Fe and Co too low in energy beside many of their compounds, so one that has been made can seem unstable, most of all where that element is among its competing phases.", "r²SCAN can give a metal moments that are too large, or that the real one lacks, and can choose the wrong order."], "structure": {"cell": {"a": 3.813, "c": 3.589}, "sites": [["Nb", "1a", 0, 0, 0], ["Co", "2e", 0, 0.5, 0.5], ["Pd", "1c", 0.5, 0.5, 0]], "relaxed_in": "r²SCAN", "starting_structure": "a calculated one from the Alexandria database"}, "values": {"mean_charges_e": {"Nb": 1.29, "Co": -0.24, "Pd": -0.8}, "mean_basin_volumes_Å3": {"Nb": 12.4, "Co": 11.9, "Pd": 15.8}}, "ground_state": {"method": "r²SCAN", "program": "our DFT code", "energy_above_hull_meV_per_atom": 117, "magnetic_order": "ferromagnetic"}, "run_times": {"this_property": ["Our DFT code, r²SCAN single point with Bader charges (4 atoms, 4,312 k-points, spin-polarised): 1.8 min on 4 vCPUs (Intel Xeon)."]}}